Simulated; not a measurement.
{"formula": "YPdP", "space_group": "Pnma", "property": "band gap", "method": {"name": "HSE06, without phonons or spin–orbit coupling", "program": "dft", "known_error": "In our tests HSE06 closed several narrow gaps, of up to 0.3 eV, and an optical one of 0.75 eV. A zero can also be false where the real crystal has a lower symmetry."}, "caution": "The crystal's structure or ground state is in some doubt; see the notes after the results.", "structure": {"cell": {"a": 6.951, "b": 4.009, "c": 7.73}, "sites": [["Y", "4c", 0.0297, 0.25, 0.1893], ["Pd", "4c", 0.1509, 0.25, 0.5613], ["P", "4c", 0.2509, 0.25, 0.8786]], "relaxed_in": "r²SCAN", "starting_structure": "a calculated one from the Alexandria database"}, "values": {"band_gap_eV": 0.0}, "ground_state": {"method": "r²SCAN", "program": "dft", "energy_above_hull_meV_per_atom": 8, "band_gap_eV": 0.0, "magnetic_order": "none"}, "notes_on_the_results": {"notes": ["The valence and conduction bands overlap, by at least 0.04 eV.", "The remaining notes are on the crystal's structure and ground state.", "The crystal lies 8 meV per atom above another structure of this formula, one built by analogy with a form of YNiP, in space group P6_3/mmc.", "The ground state's bands, in r²SCAN, touch or overlap only slightly, and that functional can close a real gap."]}, "run_times": {"this_property": ["HSE06 single point with band energies (12 atoms, 72 k-points, bands at 8 k-points): 29 s on 16 vCPUs (AMD EPYC)."]}}